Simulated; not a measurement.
{"formula": "Hg3MnS2F6", "space_group": "P-3m1", "property": "magnetic ordering temperature, exchange couplings and magnons", "method": {"name": "r²SCAN+U+rVV10 (U = 1.7 eV on Mn) fit to collinear orders' energies, with a classical Monte Carlo", "program": "The DFT code and UppASD 6.0.2", "known_error": "On oxides and fluorides with a U it was mostly too low, and came within a quarter of the measured ordering temperature for 7 of 9 in our first test but only 1 of 11 in a second, where it gave 0.1 to 2 times the measured one, and it was far too high for a ferromagnetic iodide."}, "notes": ["These values belong to the calculated collinear order, which may well not be the real one, and another order would have others.", "The couplings are from the energies of collinear orders, with the relaxed crystal held. 6 runs were made, in cells of up to 24 atoms. The k-meshes have 27 to 30 points.", "The model leaves out anisotropy, which can hold a collinear order against a small gain.", "The Curie–Weiss temperature is much rougher than an ordering temperature, and can have the wrong sign where couplings compete.", "A coupling's neighbours are the number of such pairs that an atom of its first site has, on average.", "With the same couplings, quantum spins S would have mean-field and Curie–Weiss temperatures (S + 1)/S times as large as these classical ones.", "With a U the couplings and magnons may still be too strong. Classical spins order too low, which can hide that in the temperature.", "The values leave out spin–orbit coupling.", "The remaining notes are on the crystal's structure and ground state.", "In our tests on five chlorides and bromides, the gap in r²SCAN with a U was up to 1.5 eV too narrow. We have tested no fluoride, whose gap may be several eV too narrow.", "r²SCAN+U+rVV10 can choose the wrong magnetic order, or give one to a crystal that really has none."], "caution": "Some of these results are doubtful; see the notes after them.", "structure": {"cell": {"a": 7.409, "c": 4.459}, "sites": [["Hg", "3e", 0.5, 0, 0], ["Mn", "1b", 0, 0, 0.5], ["S", "2d", "1/3", "2/3", 0.2255], ["F", "6i", 0.1168, 0.8832, 0.2721]], "relaxed_in": "r²SCAN+U+rVV10 (U = 1.7 eV on Mn)", "starting_structure": "a calculated one, made by putting other elements into a structure from the Materials Project or the Crystallography Open Database and relaxing it with the learned potential PET-OMat"}, "values": {"curie_temperature_K": null, "mean_field_temperature_K": null, "curie_weiss_temperature_K": -0.13, "model_keeps_the_order": false, "magnon_bandwidth_meV": null, "mean_spins_with_what_they_induce_μB": {"Mn": 3.0}, "chief_couplings": [{"pair": "Mn–Mn", "distance_Å": 4.46, "neighbours": 2, "J_meV": -0.08}, {"pair": "Mn–Mn", "distance_Å": 7.41, "neighbours": 6, "J_meV": 0.05}, {"pair": "Mn–Mn", "distance_Å": 8.65, "neighbours": 12, "J_meV": -0.01}]}, "ground_state": {"method": "r²SCAN+U+rVV10", "program": "dft", "energy_above_hull_meV_per_atom": 50, "magnetic_order": "ferromagnetic", "kind_of_order_is_decided_in_this_method": false}, "notes_on_the_results": {"notes": ["They are fitted to E = −Σ J e·e over pairs of unit vectors, so a positive J favours parallel spins. There are 3 couplings, out to 8.6 Å, which take in those of longer bonds. They have as many terms as there are energies, so nothing tests the fit. One of the orders lies 0.32 meV per spin below the calculated order.", "All of one atom's couplings add up to: Mn −0.03 meV.", "Cooled in UppASD, the model ends in another collinear order, 0.32 meV per spin below this order. In that state the Mn–Mn pairs at 4.46 Å that are parallel in this order have a mean cosine of −1.00, and the Mn–Mn pairs at 8.65 Å that are parallel in this order have a mean cosine of −1.00.", "In a classical Monte Carlo (UppASD) the cooled state orders at 1.9 K, against 2.3 K in mean field. Since that state isn't the collinear order that was calculated, neither of its temperatures is given as a value.", "The remaining notes are on the crystal's structure and ground state.", "The magnetic order is undecided, since the lowest states are too close to rank with confidence.", "The gap depends on the order: in r²SCAN+U+rVV10 and on the same k-points, another state, with opposed spins and no net moment, has a gap that is 0.13 eV wider."]}, "run_times": {"this_property": ["r²SCAN+U+rVV10 single point, 4 runs (24 atoms, spin-polarised): from 6 s to 10 s (both of those: 30 k-points) on 16 vCPUs, summing to 35 s.", "r²SCAN+U+rVV10 single point, 2 runs (24 atoms, 3×3×3 k-mesh, spin-polarised): 22 to 42 s each on 4 vCPUs (Intel Xeon).", "UppASD, classical Heisenberg Monte Carlo temperature scan with the model's ground state (1 spin and 10 couplings per cell, supercells of some thousands of spins): 30 s on 16 vCPUs (AMD EPYC).", "Together these used 22 vCPU-minutes."]}}